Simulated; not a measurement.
{"formula": "Li4ScNp3S8", "space_group": "R-3m", "property": "Bader charges", "method": {"name": "r²SCAN, with Bader's analysis of the density", "program": "our DFT code", "known_error": "In our tests on over 100 crystals, our DFT code's and VASP's mean charges of an element differed by 0.01 e in the median, and by about 0.3 e at most, in perchlorates, where our DFT code's match a calculation with all the electrons."}, "notes": ["A Bader charge is not an oxidation state: in a salt it's usually smaller, and in an alloy it also counts how the atoms share the space.", "Our own script averages the atoms' charges, and gives any maximum of the density on a bond between two like atoms of a non-metal or metalloid to those atoms.", "Electrons between the atoms, as in an electride, count as an atom's unless the density has a maximum there.", "The values leave out spin–orbit coupling.", "The remaining notes are on the crystal's structure and ground state.", "A partly filled 5f shell has several states in r²SCAN, and a calculation can end in one that is up to 0.1 eV per atom above the lowest, with another gap and another ranking of the magnetic orders.", "The ground state's moments on neptunium are the spins alone, without the orbital moments that spin–orbit coupling brings. The real moments on neptunium, and their order, may be quite different, or they may vanish.", "r²SCAN puts the filled 5f levels of neptunium too high and the empty ones too low, which can close a gap, and then makes its magnetic order unreliable.", "r²SCAN can give a metal moments that are too large, or that the real one lacks, and can choose the wrong order."], "caution": "The crystal's structure or ground state is in some doubt; see the notes after the results.", "values": {"mean_charges_e": {"Li": 0.91, "Sc": 1.87, "Np": 1.85, "S": -1.38}, "mean_basin_volumes_Å3": {"Li": 4.0, "Sc": 10.6, "Np": 20.3, "S": 30.6}}, "structure": {"cell": {"a": 7.899, "c": 18.436}, "sites": [["Li", "3a", 0, 0, 0], ["Li", "9e", 0.5, 0, 0], ["Sc", "3b", 0, 0, 0.5], ["Np", "9d", 0.5, 0, 0.5], ["S", "6c", 0, 0, 0.2519], ["S", "18h", 0.1581, 0.8419, 0.5825]], "relaxed_in": "r²SCAN", "starting_structure": "a calculated one from the Alexandria database"}, "ground_state": {"method": "r²SCAN", "program": "our DFT code", "energy_above_hull_meV_per_atom": 40, "magnetic_order": "ferromagnetic", "kind_of_order_is_decided_in_this_method": false}, "notes_on_the_results": {"notes": ["The remaining notes are on the crystal's structure and ground state.", "The magnetic order is undecided, since the lowest states are too close to rank with confidence.", "The gap depends on the order: in r²SCAN and on the same k-points, another state, with opposed spins and no net moment, has a gap of 0.22 eV.", "The ground state's bands, in r²SCAN, touch or overlap only slightly, and that functional can close a real gap."]}, "run_times": {"this_property": ["Our DFT code, r²SCAN single point with Bader charges (16 atoms, 784 k-points, spin-polarised): 7.6 min on 16 vCPUs (Intel Xeon)."]}}